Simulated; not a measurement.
{"formula": "BaCaSn3", "space_group": "P4_2/mmc", "property": "Bader charges", "method": {"name": "r²SCAN, with Bader's analysis of the density", "program": "our DFT code", "known_error": "In our tests on over 100 crystals, our DFT code's and VASP's mean charges of an element differed by 0.01 e in the median, and by about 0.3 e at most, in perchlorates, where our DFT code's match a calculation with all the electrons."}, "notes": ["Sites are numbered by element in the order of the structure's list, and are given only where an element's atoms differ by 0.05 e or more.", "A Bader charge is not an oxidation state: in a salt it's usually smaller, and in an alloy it also counts how the atoms share the space.", "Our own script averages the atoms' charges, and gives any maximum of the density on a bond between two like atoms of a non-metal or metalloid to those atoms.", "Electrons between the atoms, as in an electride, count as an atom's unless the density has a maximum there.", "The values leave out spin–orbit coupling."], "caution": "The crystal's structure or ground state is in some doubt; see the notes after the results.", "structure": {"cell": {"a": 4.92, "c": 13.649}, "sites": [["Ba", "2e", 0, 0, 0.25], ["Ca", "2c", 0, 0.5, 0], ["Sn", "2d", 0, 0.5, 0.5], ["Sn", "4h", 0.5, 0.5, 0.1466]], "relaxed_in": "r²SCAN", "starting_structure": "a calculated one from the Alexandria database"}, "values": {"mean_charges_e": {"Ba": 1.27, "Ca": 1.34, "Sn": -0.87}, "charges_of_unlike_sites_e": {"Sn1": -0.72, "Sn2": -0.95}, "mean_basin_volumes_Å3": {"Ba": 30.8, "Ca": 15.6, "Sn": 39.6}}, "ground_state": {"method": "r²SCAN", "program": "our DFT code", "energy_above_hull_meV_per_atom": 70, "magnetic_order": "none"}, "notes_on_the_results": {"notes": ["The remaining notes are on the crystal's structure and ground state.", "Another structure of this formula, a measured one (COD 4308071) in space group Cmce, lies 58 meV per atom below the crystal."]}, "run_times": {"this_property": ["Our DFT code, r²SCAN single point with Bader charges (10 atoms, 294 k-points): 27 s on 4 vCPUs (AMD EPYC)."]}}